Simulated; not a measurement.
{"formula": "Sm2Zn17", "space_group": "P6_3/mmc", "property": "relaxed structure and formation energy", "method": {"name": "r²SCAN", "program": "our DFT code", "known_error": "On compounds of trivalent lanthanides with 4f in the core in our tests, it missed measured volumes by 1.5% and five formation enthalpies by 0.1 eV per atom on average. Its competing phases and elements may have used any of our builds. Put on one zero, their energies agreed within 0.13 meV per atom in nine of ten, but about one magnetic run in fifty ended in another state."}, "notes": ["A learned potential took the relaxation's first steps, and DFT finished it. No distortion of lower symmetry was looked for, except any that an order of spins or orbitals brings, so the crystal may be unstable against one.", "The hull is built from a list of measured and predicted phases of these elements, in the same method. Most of those were relaxed by a learned potential and then loosely by DFT, which in a few left the potential's cell as it was.", "The states at the Fermi level are averaged over about 0.1 eV.", "A label such as Sm1 counts that element's sites, in the structure's order.", "The formation energy is relative to rhombohedral Sm and hcp Zn.", "Sm is calculated as trivalent, with its 4f electrons held in the core, so their moment and levels are left out. Its PAW file is pslibrary's, regenerated with an added f projector that was set by agreement with VASP.", "Holding 4f in the core leaves false steps in formation energy from one lanthanide to the next. The energy above the hull mostly cancels these steps. A frozen 4f shell overstates the lanthanides' contraction."], "values": {"formation_energy_eV_per_atom": -0.299, "energy_above_hull_meV_per_atom": 0, "band_gap_eV": 0.0, "states_at_fermi_level_per_eV_per_atom": 0.23, "unenhanced_sommerfeld_coefficient_mJ_per_K2_per_mol_of_atoms": 0.54, "density_g_per_cm3": 7.88, "volume_Å3_per_atom": 15.67, "magnetic_order_without_4f_moments": "none", "dimensions_of_bonding": 3, "is_polar": false, "nearest_neighbours_Å": {"Zn–Zn": 2.53, "Sm–Zn": 3.06}, "neighbours": {"Sm1": "18 Zn (6 at 3.14, 6 at 3.21 and 6 at 3.42 Å)", "Sm2": "20 Zn at 3.06 to 3.36 Å", "Zn1": "13 Zn at 2.56 to 2.91 Å and 1 Sm at 3.06 Å", "Zn2": "10 Zn (4 at 2.57, 4 at 2.61 and 2 at 2.72 Å) and 2 Sm at 3.36 Å [icosahedron]", "Zn3": "10 Zn at 2.56 to 2.91 Å and 2 Sm at 3.14 and 3.18 Å [distorted icosahedron]", "Zn4": "9 Zn at 2.53 to 2.84 Å and 3 Sm (1 at 3.21, 1 at 3.31 and 1 at 3.42 Å) [distorted icosahedron]"}, "lowest_mixture_of_other_formulas": [{"formula": "Sm3Zn22", "space_group": "I4_1/amd", "share_of_atoms": 0.598, "formation_energy_eV_per_atom": -0.318, "structure_is_from": "the Materials Project"}, {"formula": "SmZn11", "space_group": "I4_1/amd", "share_of_atoms": 0.402, "formation_energy_eV_per_atom": -0.254, "structure_is_by_analogy": true}], "energy_above_that_mixture_meV_per_atom": -7}, "measured": ["Measured on Sm2Zn17 (R-3m): volume 16.31 Å³/atom (diffraction)."], "structure": {"cell": {"a": 8.901, "c": 8.677}, "sites": [["Sm", "2b", 0, 0, 0.25], ["Sm", "2c", "1/3", "2/3", 0.25], ["Zn", "4f", "1/3", "2/3", 0.6025], ["Zn", "6g", 0.5, 0, 0], ["Zn", "12j", 0.3712, 0.0415, 0.25], ["Zn", "12k", 0.1624, 0.3248, 0.0189]], "relaxed_in": "r²SCAN", "before_relaxation": {"source": "a calculated one from the Materials Project", "space_group": "P6_3/mmc", "cell": {"a": 9.045, "c": 8.733}, "sites": [["Sm", "2b", 0, 0, 0.25], ["Sm", "2c", "1/3", "2/3", 0.25], ["Zn", "4f", "1/3", "2/3", 0.5986], ["Zn", "6g", 0.5, 0, 0], ["Zn", "12j", 0.3656, 0.0367, 0.25], ["Zn", "12k", 0.1617, 0.3234, 0.0183]]}}, "notes_on_the_results": {"notes": ["Another structure of this formula, a measured one (COD 1522903) in space group R-3m, lies 2 meV per atom below the crystal, which counts as a tie, and has nearly the same volume.", "The relaxed crystal is itself among the listed phases, one from the Materials Project, and the Materials Project or the COD lists a sample in its space group.", "No lower state came from starting with parallel spins."]}, "run_times": {"relaxation_and_ground_state": ["The learned potential PET-OMat, first guess at the structure, which DFT may not use (38 atoms): 10 s on 4 vCPUs (Intel Xeon).", "Our DFT code, r²SCAN single point, 4 runs (38 atoms): from 10 s (3×3×3 k-mesh, spin-polarised) to 29 s (6×6×6 k-mesh) on 16 vCPUs, summing to 66 s.", "Our DFT code, r²SCAN single point (38 atoms, 4×4×4 k-mesh, light settings): 35 s on 4 vCPUs (Intel Xeon).", "Our DFT code, r²SCAN relaxation (38 atoms, 5×5×5 k-mesh, 5 steps): 46 s on 16 vCPUs (Intel Xeon).", "Our DFT code, r²SCAN single point with band energies (38 atoms, 5×5×5 k-mesh, bands at 58 k-points): 25 s on 16 vCPUs (AMD EPYC).", "Together these used 40 vCPU-minutes."]}}